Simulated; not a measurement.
{"formula": "C10H8I2N2Zn", "space_group": "C2/c", "property": "electric field gradients and quadrupole couplings", "method": {"name": "r²SCAN+rVV10", "program": "dft", "known_error": "In our tests on 74 crystals, 83 quadrupole couplings of various elements lay typically 10% from the measured ones, and within 25% four times in five, though small ones can be far off."}, "notes": ["The gradients are for atoms at rest. Vzz is the tensor's principal value of largest size. A coupling is the size of eQVzz/h, for the isotope's tabulated quadrupole moment Q (Stone, IAEA, INDC(NDS)-0833, 2021). A site's number counts its element's sites in the structure's order.", "Spin–orbit coupling is left out, which can move the gradients at and beside I. In our tests it moved some heavy elements' by next to nothing, and Bi's in Bi₂Se₃ by over half.", "Our tests had no ²H, and no ¹⁴N in a molecule. Where water or a CH₃, NH₃ or NH₄ group turns, a measured coupling is an average, and can be far smaller.", "The remaining notes are on the crystal's structure and ground state.", "In a crystal of molecules, the gap in r²SCAN+rVV10 was typically 35 to 45% narrower than by G₀W₀ in our tests.", "With spin–orbit coupling a gap in r²SCAN+rVV10 is usually too narrow, so it needn't be nearer the real one than the gap without."], "caution": "Some of these results are doubtful; see the notes after them.", "structure": {"cell": {"a": 15.704, "b": 8.179, "c": 12.808, "beta": 129.44}, "sites": [["N", "8f", 0.0567, 0.1548, 0.206], ["H", "8f", 0.0445, 0.2546, 0.7156], ["H", "8f", 0.1297, 0.2904, 0.1464], ["H", "8f", 0.1488, 0.2317, 0.6313], ["H", "8f", 0.1952, 0.0466, 0.0982], ["Zn", "4e", 0, 0.3433, 0.25], ["C", "8f", 0.0319, 0.0062, 0.2257], ["C", "8f", 0.0649, 0.1356, 0.7003], ["C", "8f", 0.1138, 0.1674, 0.1618], ["C", "8f", 0.1239, 0.1223, 0.6538], ["C", "8f", 0.1493, 0.0314, 0.1345], ["I", "8f", 0.1512, 0.5003, 0.4618]], "relaxed_in": "r²SCAN+rVV10", "starting_structure": "a measured one from the Crystallography Open Database"}, "values": {"sites": {"N": {"Vzz_1e21_V_per_m2": -6.3, "asymmetry": 0.02, "isotope": "14N", "quadrupole_coupling_size_MHz": 3.11, "highest_NQR_line_MHz": 2.35}, "H1": {"Vzz_1e21_V_per_m2": 2.83, "asymmetry": 0.08, "isotope": "2H", "quadrupole_coupling_size_MHz": 0.196, "highest_NQR_line_MHz": 0.151}, "H2": {"Vzz_1e21_V_per_m2": 2.74, "asymmetry": 0.08, "isotope": "2H", "quadrupole_coupling_size_MHz": 0.19, "highest_NQR_line_MHz": 0.146}, "H3": {"Vzz_1e21_V_per_m2": 2.75, "asymmetry": 0.04, "isotope": "2H", "quadrupole_coupling_size_MHz": 0.19, "highest_NQR_line_MHz": 0.144}, "H4": {"Vzz_1e21_V_per_m2": 2.77, "asymmetry": 0.05, "isotope": "2H", "quadrupole_coupling_size_MHz": 0.191, "highest_NQR_line_MHz": 0.146}, "Zn": {"Vzz_1e21_V_per_m2": -3.57, "asymmetry": 0.58, "isotope": "67Zn", "quadrupole_coupling_size_MHz": 10.5, "highest_NQR_line_MHz": 2.99}, "C1": {"Vzz_1e21_V_per_m2": 2.27, "asymmetry": 0.98}, "C2": {"Vzz_1e21_V_per_m2": 3.24, "asymmetry": 0.2}, "C3": {"Vzz_1e21_V_per_m2": 3.13, "asymmetry": 0.86}, "C4": {"Vzz_1e21_V_per_m2": 4.04, "asymmetry": 0.04}, "C5": {"Vzz_1e21_V_per_m2": 3.29, "asymmetry": 0.08}, "I": {"Vzz_1e21_V_per_m2": 37.5, "asymmetry": 0.12, "Vzz_axis": "towards a neighbouring Zn", "isotope": "127I", "quadrupole_coupling_size_MHz": 625, "highest_NQR_line_MHz": 187}}}, "ground_state": {"method": "r²SCAN+rVV10", "program": "dft", "energy_above_hull_meV_per_atom": 187, "magnetic_order": "none"}, "notes_on_the_results": {"notes": ["Among the atoms of I, Vzz lies along 2 different directions.", "By Löwdin's projections, I's p orbital along the axis of Vzz holds 1.73 electrons, and the two across it 1.95 each on average. These counts move charge from anions to cations, so they compare only between sites with like neighbours, and to about 0.03 electron. In our tests such counts followed large changes of a gradient, but not always those of about 10%.", "Where the asymmetry is near 1, Vzz's sign and axis say little."]}, "run_times": {"this_property": ["r²SCAN+rVV10 single point with electric field gradients (46 atoms, 60 k-points): 21 s on 16 vCPUs (AMD EPYC).", "r²SCAN+rVV10 single point (46 atoms, 60 k-points): 37 s on 16 vCPUs (Intel Xeon).", "Together these used 15 vCPU-minutes."]}}